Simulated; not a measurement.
{"series": "Core levels after adsorption of aniline on Si(100)", "what_changes": "how the surface is ended", "about": "These values are gathered from the members' own records, and the series may have further members that aren't given here. A pair of members is compared in the methods that have both. The methods disagree on it if two put it in opposite orders, each by more than any stated margin, and it's otherwise too close to tell if one is within that margin. Signs are counted likewise. A percentage is null where the mean size is within the margin. Agreement between methods doesn't show that they're right.", "quantities": [{"quantity": "N 1s binding energy from the clean face's vacuum level, in eV", "methods_and_checks": ["Plane-wave PAW DFT in VASP 6.6.1, as the difference of total energies with and without a core hole, corrected on a surface for the hole's periodic images. Each functional takes the same structure, which r²SCAN+rVV10 in our DFT code relaxed, mostly from a learned potential's proposal. Each element's binding energies are tied to one measured line, so the functionals' agreement on their size shows little, and it's their changes between members that test them. The runs have a frozen core, and on our test molecules r²SCAN's 2p shifts of Al, Si, P and S were on average 6 to 7% larger than all-electron PySCF's, by up to 0.6 eV, and some metals' were off by as large a share or more. A small shift whose initial- and final-state parts nearly cancel can be off by a larger one. A member with unlike atoms of an element gives the sort that its note names. Unless the quantity names an element, that atom can be of another element from one member to the next, as the one that binds comes first. Outside metals each face has its own zero, its vacuum level, so a change of binding energy between faces includes that of their potentials, and spectra wouldn't show it as it stands. Members can differ in their site and coverage, and their own records have the known errors."], "members": [{"member": "bare Si(100), with buckled dimers (p(2×2))", "note": "1s of N in aniline, bonded to 2 H and C, and to Si of the surface", "r²SCAN": 406.58, "HSE06": 406.59, "PBEsol": 406.46}, {"member": "Si(100)-(2×1), with one OH and one H on each dimer, and every OH on the same side of the row", "note": "1s of N in aniline (which has no bond to the surface), bonded to 2 H and C", "r²SCAN": 404.35, "HSE06": 404.37, "PBEsol": 404.36}], "agreement": {"margin": 0.1, "all methods": {"on_each_member's_sign": {"agree": 2, "disagree": 0}, "on_each_pair's_order": {"agree": 1, "disagree": 0}}, "HSE06 against r²SCAN": {"on_each_member's_sign": {"agree": 2, "disagree": 0}, "on_each_pair's_order": {"agree": 1, "disagree": 0}, "mean_difference": 0.015, "mean_absolute_difference_as_percent_of_the_mean_size": 0.0, "mean_absolute_difference_in_changes_between_members_as_percent_of_their_mean_size": 0.4}, "PBEsol against r²SCAN": {"on_each_member's_sign": {"agree": 2, "disagree": 0}, "on_each_pair's_order": {"agree": 1, "disagree": 0}, "mean_difference": -0.055, "mean_absolute_difference_as_percent_of_the_mean_size": 0.0, "mean_absolute_difference_in_changes_between_members_as_percent_of_their_mean_size": 5.8}}}, {"quantity": "shift from free aniline's N bonded to 2 H and C, in eV", "methods_and_checks": ["Plane-wave PAW DFT in VASP 6.6.1, as the difference of total energies with and without a core hole, corrected on a surface for the hole's periodic images. Each functional takes the same structure, which r²SCAN+rVV10 in our DFT code relaxed, mostly from a learned potential's proposal. Each element's binding energies are tied to one measured line, so the functionals' agreement on their size shows little, and it's their changes between members that test them. The runs have a frozen core, and on our test molecules r²SCAN's 2p shifts of Al, Si, P and S were on average 6 to 7% larger than all-electron PySCF's, by up to 0.6 eV, and some metals' were off by as large a share or more. A small shift whose initial- and final-state parts nearly cancel can be off by a larger one. A member with unlike atoms of an element gives the sort that its note names. Unless the quantity names an element, that atom can be of another element from one member to the next, as the one that binds comes first. Outside metals each face has its own zero, its vacuum level, so a change of binding energy between faces includes that of their potentials, and spectra wouldn't show it as it stands. Members can differ in their site and coverage, and their own records have the known errors."], "members": [{"member": "bare Si(100), with buckled dimers (p(2×2))", "note": "1s of N in aniline, bonded to 2 H and C, and to Si of the surface; counted from free aniline's N bonded to 2 H and C", "r²SCAN": 1.29, "HSE06": 1.32, "PBEsol": 1.15}, {"member": "Si(100)-(2×1), with one OH and one H on each dimer, and every OH on the same side of the row", "note": "1s of N in aniline (which has no bond to the surface), bonded to 2 H and C; counted from free aniline's N bonded to 2 H and C", "r²SCAN": -0.93, "HSE06": -0.9, "PBEsol": -0.95}], "agreement": {"margin": 0.1, "all methods": {"on_each_member's_sign": {"agree": 2, "disagree": 0}, "on_each_pair's_order": {"agree": 1, "disagree": 0}}, "HSE06 against r²SCAN": {"on_each_member's_sign": {"agree": 2, "disagree": 0}, "on_each_pair's_order": {"agree": 1, "disagree": 0}, "mean_difference": 0.03, "mean_absolute_difference_as_percent_of_the_mean_size": 2.7, "mean_absolute_difference_in_changes_between_members_as_percent_of_their_mean_size": 0.0}, "PBEsol against r²SCAN": {"on_each_member's_sign": {"agree": 2, "disagree": 0}, "on_each_pair's_order": {"agree": 1, "disagree": 0}, "mean_difference": -0.08, "mean_absolute_difference_as_percent_of_the_mean_size": 7.2, "mean_absolute_difference_in_changes_between_members_as_percent_of_their_mean_size": 5.4}}}, {"quantity": "C 1s binding energy from the clean face's vacuum level, in eV", "methods_and_checks": ["Plane-wave PAW DFT in VASP 6.6.1, as the difference of total energies with and without a core hole, corrected on a surface for the hole's periodic images. Each functional takes the same structure, which r²SCAN+rVV10 in our DFT code relaxed, mostly from a learned potential's proposal. Each element's binding energies are tied to one measured line, so the functionals' agreement on their size shows little, and it's their changes between members that test them. The runs have a frozen core, and on our test molecules r²SCAN's 2p shifts of Al, Si, P and S were on average 6 to 7% larger than all-electron PySCF's, by up to 0.6 eV, and some metals' were off by as large a share or more. A small shift whose initial- and final-state parts nearly cancel can be off by a larger one. A member with unlike atoms of an element gives the sort that its note names. Unless the quantity names an element, that atom can be of another element from one member to the next, as the one that binds comes first. Outside metals each face has its own zero, its vacuum level, so a change of binding energy between faces includes that of their potentials, and spectra wouldn't show it as it stands. Members can differ in their site and coverage, and their own records have the known errors."], "members": [{"member": "bare Si(100), with buckled dimers (p(2×2))", "note": "1s of C in aniline, bonded to H and 2 C, and to Si of the surface", "r²SCAN": 289.78, "HSE06": 289.79, "PBEsol": 289.8}, {"member": "Si(100)-(2×1), with one OH and one H on each dimer, and every OH on the same side of the row", "note": "1s of C in aniline (which has no bond to the surface), bonded to 2 C and N", "r²SCAN": 290.47, "HSE06": 290.54, "PBEsol": 290.5}]}, {"quantity": "shift from free aniline's C bonded to H and 2 C, in eV", "methods_and_checks": ["Plane-wave PAW DFT in VASP 6.6.1, as the difference of total energies with and without a core hole, corrected on a surface for the hole's periodic images. Each functional takes the same structure, which r²SCAN+rVV10 in our DFT code relaxed, mostly from a learned potential's proposal. Each element's binding energies are tied to one measured line, so the functionals' agreement on their size shows little, and it's their changes between members that test them. The runs have a frozen core, and on our test molecules r²SCAN's 2p shifts of Al, Si, P and S were on average 6 to 7% larger than all-electron PySCF's, by up to 0.6 eV, and some metals' were off by as large a share or more. A small shift whose initial- and final-state parts nearly cancel can be off by a larger one. A member with unlike atoms of an element gives the sort that its note names. Unless the quantity names an element, that atom can be of another element from one member to the next, as the one that binds comes first. Outside metals each face has its own zero, its vacuum level, so a change of binding energy between faces includes that of their potentials, and spectra wouldn't show it as it stands. Members can differ in their site and coverage, and their own records have the known errors."], "members": [{"member": "bare Si(100), with buckled dimers (p(2×2))", "note": "1s of C in aniline, bonded to H and 2 C, and to Si of the surface; counted from free aniline's C bonded to H and 2 C (the one at 290.08 eV in r²SCAN, 1.39 and 1.39 Å from its heavy neighbours). Of its like atoms that share a line, only the one with the hole gives the shift. They differ in the gas, so a step to another member can include a change of atom.", "r²SCAN": -0.3, "HSE06": -0.36, "PBEsol": -0.33}, {"member": "Si(100)-(2×1), with one OH and one H on each dimer, and every OH on the same side of the row", "note": "1s of C in aniline (which has no bond to the surface), bonded to H and 2 C; counted from free aniline's C bonded to H and 2 C (the one at 289.86 eV in r²SCAN, 1.39 and 1.40 Å from its heavy neighbours). Of its like atoms that share a line, only the one with the hole gives the shift. They differ in the gas, so a step to another member can include a change of atom.", "r²SCAN": -0.66, "HSE06": -0.65, "PBEsol": -0.7}], "agreement": {"margin": 0.1, "all methods": {"on_each_member's_sign": {"agree": 2, "disagree": 0}, "on_each_pair's_order": {"agree": 1, "disagree": 0}}, "HSE06 against r²SCAN": {"on_each_member's_sign": {"agree": 2, "disagree": 0}, "on_each_pair's_order": {"agree": 1, "disagree": 0}, "mean_difference": -0.025, "mean_absolute_difference_as_percent_of_the_mean_size": 7.3, "mean_absolute_difference_in_changes_between_members_as_percent_of_their_mean_size": 19.4}, "PBEsol against r²SCAN": {"on_each_member's_sign": {"agree": 2, "disagree": 0}, "on_each_pair's_order": {"agree": 1, "disagree": 0}, "mean_difference": -0.035, "mean_absolute_difference_as_percent_of_the_mean_size": 7.3, "mean_absolute_difference_in_changes_between_members_as_percent_of_their_mean_size": 2.8}}}, {"quantity": "shift from free aniline's C bonded to N and 2 C, in eV", "methods_and_checks": ["Plane-wave PAW DFT in VASP 6.6.1, as the difference of total energies with and without a core hole, corrected on a surface for the hole's periodic images. Each functional takes the same structure, which r²SCAN+rVV10 in our DFT code relaxed, mostly from a learned potential's proposal. Each element's binding energies are tied to one measured line, so the functionals' agreement on their size shows little, and it's their changes between members that test them. The runs have a frozen core, and on our test molecules r²SCAN's 2p shifts of Al, Si, P and S were on average 6 to 7% larger than all-electron PySCF's, by up to 0.6 eV, and some metals' were off by as large a share or more. A small shift whose initial- and final-state parts nearly cancel can be off by a larger one. A member with unlike atoms of an element gives the sort that its note names. Unless the quantity names an element, that atom can be of another element from one member to the next, as the one that binds comes first. Outside metals each face has its own zero, its vacuum level, so a change of binding energy between faces includes that of their potentials, and spectra wouldn't show it as it stands. Members can differ in their site and coverage, and their own records have the known errors."], "members": [{"member": "bare Si(100), with buckled dimers (p(2×2))", "note": "1s of C in aniline, bonded to 2 C and N; counted from free aniline's C bonded to N and 2 C; its own record has a doubt. Its energy was slow to settle, probably as electrons drifted into a level that the hole pulls down, so every functional's value may include some or all of that transfer.", "PBEsol": -0.54}, {"member": "Si(100)-(2×1), with one OH and one H on each dimer, and every OH on the same side of the row", "note": "1s of C in aniline (which has no bond to the surface), bonded to 2 C and N; counted from free aniline's C bonded to N and 2 C", "r²SCAN": -0.87, "HSE06": -0.87, "PBEsol": -0.9}]}]}